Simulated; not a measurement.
{"material": "amorphous SiO₂/largely crystalline HfO₂ with an oxide layer of 75% Ra and 25% Ta", "family": "dipole layers between amorphous silica and largely crystalline hafnia", "design": {"dopant": "Ra", "codopant": "Ta", "share": 25}, "added_cations_1e14_per_cm2": {"Ra": 5.44, "Ta": 1.81}, "method": "Learned potentials made this structure. NEP89 quenched the two films, and PET-MAD relaxed them, and then, with every mass set to 25 u, melted the middle of the stack at 5000 K, held it at 3200 K for 4.5 ps, cooled it to 1400 K in 9 ps and then to 100 K, and relaxed it. r²SCAN at 500 eV (PAW, Γ point, dipole correction) then relaxed it for up to 12 steps, towards 0.12 eV/Å. Atoms tagged 0 stayed where the potentials put them, and those tagged 2 moved as one body. The undoped stacks' and crystalline oxides' values were calculated beforehand in the DFT code, with the same PAW files. A threshold shift is the vacuum step of a blank, which is the same stack with a layer of HfO₂, less this stack's.", "check_against_measurements": "This method missed its check: for six elements, differences between mean shifts were 0.32 V off, where 0.25 was allowed and predicting no change gives 0.44. That supports a large change's direction, and not its size. The other quantities are unchecked. No measured shift was compared for Ra.", "limits": "There is no silicon channel, gate metal or fixed charge, and the layer was put at the interface by hand. The potentials have no explicit long-range electrostatics. PET-MAD's energies favour large dipoles more than r²SCAN's do, so it probably exaggerates differences between layers. The slab's free faces can set its gap. The melt's height is fixed by an assumed volume for each oxide, which the added thickness mostly repeats.", "note": "This is one small glass. Its step scatters from glass to glass by 0.6 to 1.2 V, depending on the layer, so only the mean of many is a prediction. A state's shares are as the DFT code divides it among the atoms, and another division would give other shares.", "zero_of_the_shifts": "The blank only adds HfO₂ to HfO₂, which should shift nothing, yet its vacuum step lies 0.26 ± 0.05 V from that of the stack with no layer, for an unknown cause. So the zero of these shifts is unsure by about that much, and those from the blank were mostly more negative than the measured ones.", "threshold_shift_of_all_cells_V": {"mean": -0.951, "standard_error": 0.089, "cells": 128, "mean_from_the_stack_with_no_layer": -0.686}, "r2SCAN": {"vacuum_step_hafnia_less_silica_eV": 1.827, "slab_gap_eV": 1.851, "highest_filled_state_shares": {"O": 0.95, "Si": 0.0, "Hf": 0.04, "Ra": 0.01, "Ta": 0.0}, "lowest_empty_state_shares": {"O": 0.58, "Si": 0.42, "Hf": 0.0, "Ra": 0.0, "Ta": 0.0}, "threshold_shift_V": -2.623, "largest_force_left_eV_per_angstrom": 2.906, "dopants": {"Ra": {"effective_coordination_number": 6.2, "oxygen_bond_angstrom": 2.807, "share_of_its_oxygens_on_Si": 0.23, "share_of_its_oxygens_on_Hf": 0.65}, "Ta": {"effective_coordination_number": 4.59, "oxygen_bond_angstrom": 1.895, "share_of_its_oxygens_on_Si": 0.11, "share_of_its_oxygens_on_Hf": 0.44}}, "Si_O_Si_bridges": 44, "oxygens_on_one_Si": 7, "O_O_bonds": 0}, "structure_from_the_learned_potentials": {"cell_angstrom": [10.5, 10.5, 30.0], "elements": "O Si O O Si O O O Si O O O Si Si O O Si O O Si Si Si O O O O O O O Si Si O O Si O Si Si O Si O O O O O O O Si O O Si O Si O Si O Si O O O Si O O O Si O O Si Si O O O O O O Hf O O Hf O Hf O Hf O O Hf O O O O O O Hf O O Hf Hf O O Hf O Hf O O O O O O Hf Hf Hf O Hf O Hf Hf O Hf O O O O Hf O O O Hf Hf O O Hf O O O Hf O O Hf O O O Hf O O O Ra O O O O Ta Ra O Ta Ra O O O Ra O O Ra O Ra", "tags": "1110100111100111100000000110110111001101000010001111101001101001000010112221222212112121221121211111221121111122211211221122122112221211122212211111111111111111111", "positions_angstrom": [[6.413, 5.214, 13.741], [7.814, 9.418, 12.174], [6.011, 6.235, 9.132], [5.727, 4.44, 7.341], [2.716, 8.224, 10.871], [9.86, 3.636, 5.941], [4.069, 10.345, 7.68], [7.359, 8.067, 12.917], [1.716, 2.45, 13.382], [7.006, 4.013, 9.807], [2.531, 7.546, 12.316], [3.89, 1.062, 5.338], [5.192, 7.603, 6.125], [6.093, 1.174, 11.101], [0.895, 3.858, 12.951], [3.254, 5.685, 9.107], [1.679, 6.084, 9.278], [2.062, 2.992, 5.69], [9.553, 6.292, 6.099], [6.739, 4.906, 8.499], [4.602, 10.347, 6.135], [10.162, 10.208, 6.567], [0.714, 2.523, 7.878], [4.682, 3.587, 5.253], [3.867, 2.398, 7.596], [5.262, 7.518, 15.232], [2.086, 1.74, 12.005], [0.279, 1.008, 5.77], [8.993, 2.407, 9.176], [8.71, 8.85, 9.249], [3.622, 2.554, 5.976], [1.555, 7.56, 9.938], [5.099, 1.839, 12.168], [4.448, 1.614, 13.716], [6.201, 0.14, 6.302], [4.479, 6.776, 8.969], [1.15, 7.392, 13.201], [0.471, 1.089, 10.258], [4.22, 1.172, 8.622], [2.986, 1.314, 9.621], [7.399, 4.626, 5.365], [4.439, 8.884, 5.427], [8.222, 4.952, 7.812], [5.248, 6.187, 5.331], [5.564, 1.226, 9.545], [1.017, 6.368, 7.807], [5.783, 4.693, 5.749], [9.318, 7.638, 8.435], [0.123, 6.236, 12.48], [0.224, 4.792, 11.737], [2.363, 9.773, 11.001], [1.999, 0.802, 10.749], [0.771, 1.479, 14.264], [8.778, 4.847, 6.266], [6.539, 10.159, 11.475], [7.301, 9.563, 6.805], [8.658, 9.953, 6.026], [3.207, 2.775, 13.946], [0.977, 4.989, 10.286], [10.303, 7.266, 7.191], [7.512, 2.025, 11.245], [10.142, 0.188, 8.121], [4.367, 7.405, 7.496], [8.252, 3.178, 10.384], [7.586, 9.566, 8.408], [0.325, 8.695, 6.537], [10.347, 1.604, 8.889], [0.586, 2.57, 6.262], [9.287, 4.039, 11.334], [6.732, 8.081, 6.402], [8.744, 8.938, 10.796], [4.147, 7.883, 10.144], [8.755, 9.447, 22.732], [5.256, 6.724, 22.932], [1.757, 8.198, 24.317], [3.555, 8.211, 20.407], [3.498, 1.802, 24.741], [0.003, 0.362, 23.211], [5.249, 4.195, 22.735], [0.003, 5.611, 23.218], [3.474, 5.166, 21.058], [5.258, 8.197, 24.322], [1.744, 5.156, 19.034], [2.381, 7.549, 17.777], [7.004, 0.36, 23.218], [9.234, 3.774, 18.238], [7.002, 1.8, 24.746], [7.074, 8.472, 20.255], [0.006, 9.493, 24.684], [1.754, 6.724, 22.929], [6.878, 4.162, 16.777], [8.754, 4.779, 20.238], [1.753, 1.474, 22.925], [1.629, 3.864, 16.083], [8.75, 2.947, 24.322], [8.656, 1.733, 20.776], [3.589, 0.231, 21.07], [6.995, 0.412, 21.152], [3.624, 1.294, 19.096], [5.164, 10.264, 18.843], [1.75, 2.946, 24.318], [7.009, 9.494, 24.695], [0.388, 8.269, 19.827], [8.868, 0.903, 15.725], [3.506, 7.054, 24.741], [2.16, 2.47, 19.758], [2.036, 10.362, 18.833], [5.38, 4.38, 20.505], [10.089, 10.365, 14.617], [0.365, 8.055, 17.683], [0.002, 1.799, 24.742], [3.504, 5.611, 23.216], [8.755, 6.724, 22.93], [1.464, 4.063, 20.639], [0.602, 5.233, 15.369], [8.753, 1.477, 22.929], [1.833, 9.522, 20.568], [10.427, 0.116, 21.088], [3.508, 9.496, 24.693], [0.007, 7.051, 24.746], [0.507, 9.43, 16.214], [8.964, 9.244, 20.082], [5.261, 9.444, 22.736], [5.254, 1.473, 22.932], [8.208, 6.018, 18.687], [8.757, 8.198, 24.319], [7.003, 5.609, 23.22], [10.439, 5.507, 21.1], [10.335, 6.287, 16.877], [3.503, 0.36, 23.215], [6.994, 4.242, 24.696], [1.76, 9.445, 22.732], [7.405, 3.164, 20.254], [5.25, 2.948, 24.321], [8.983, 8.677, 18.181], [4.945, 2.811, 19.405], [5.406, 9.515, 20.66], [8.744, 4.196, 22.738], [7.008, 7.05, 24.747], [1.75, 4.195, 22.735], [3.131, 6.515, 19.323], [10.496, 4.242, 24.692], [3.499, 4.245, 24.693], [10.124, 3.051, 20.564], [6.889, 1.47, 17.522], [3.536, 1.572, 17.168], [3.836, 0.174, 13.785], [8.671, 10.39, 13.088], [4.892, 5.687, 18.916], [6.717, 6.88, 14.335], [3.305, 9.502, 15.884], [8.768, 0.578, 19.178], [8.485, 5.006, 17.051], [0.534, 1.858, 17.553], [1.692, 6.681, 14.542], [0.379, 8.754, 13.469], [7.874, 6.692, 15.791], [4.159, 4.032, 16.354], [5.55, 2.056, 14.812], [6.993, 5.51, 21.077], [6.428, 7.7, 17.837], [9.331, 4.339, 15.368], [7.821, 2.828, 13.925]]}, "structure_after_r2SCAN": {"cell_angstrom": [10.5, 10.5, 30.0], "elements": "O Si O O Si O O O Si O O O Si Si O O Si O O Si Si Si O O O O O O O Si Si O O Si O Si Si O Si O O O O O O O Si O O Si O Si O Si O Si O O O Si O O O Si O O Si Si O O O O O O Hf O O Hf O Hf O Hf O O Hf O O O O O O Hf O O Hf Hf O O Hf O Hf O O O O O O Hf Hf Hf O Hf O Hf Hf O Hf O O O O Hf O O O Hf Hf O O Hf O O O Hf O O Hf O O O Hf O O O Ra O O O O Ta Ra O Ta Ra O O O Ra O O Ra O Ra", "tags": "1110100111100111100000000110110111001101000010001111101001101001000010112221222212112121221121211111221121111122211211221122122112221211122212211111111111111111111", "positions_angstrom": [[6.243, 5.148, 13.638], [7.659, 9.306, 12.188], [6.032, 6.261, 9.102], [5.727, 4.44, 7.341], [2.661, 8.118, 10.934], [9.86, 3.636, 5.941], [4.069, 10.345, 7.68], [7.082, 7.997, 12.894], [1.769, 2.268, 13.354], [7.014, 4.013, 9.798], [2.527, 7.537, 12.426], [3.89, 1.062, 5.338], [5.192, 7.603, 6.125], [6.107, 1.17, 11.091], [0.992, 3.576, 12.667], [3.287, 5.639, 9.026], [1.699, 5.979, 9.248], [2.062, 2.992, 5.69], [9.553, 6.292, 6.099], [6.739, 4.906, 8.499], [4.602, 10.347, 6.135], [10.162, 10.208, 6.567], [0.714, 2.523, 7.878], [4.682, 3.587, 5.253], [3.867, 2.398, 7.596], [4.987, 7.264, 15.256], [2.193, 1.426, 12.084], [0.279, 1.008, 5.77], [8.979, 2.394, 9.16], [8.549, 8.696, 9.294], [3.622, 2.554, 5.976], [1.54, 7.368, 10.029], [5.063, 1.791, 12.111], [4.55, 1.51, 13.702], [6.201, 0.14, 6.302], [4.479, 6.776, 8.969], [1.16, 7.214, 13.349], [0.508, 1.136, 10.257], [4.22, 1.172, 8.622], [2.985, 1.278, 9.608], [7.399, 4.626, 5.365], [4.439, 8.884, 5.427], [8.222, 4.952, 7.812], [5.248, 6.187, 5.331], [5.576, 1.27, 9.509], [1.017, 6.368, 7.807], [5.783, 4.693, 5.749], [9.318, 7.638, 8.435], [0.275, 6.057, 12.456], [0.314, 4.644, 11.652], [2.239, 9.647, 10.813], [2.006, 0.717, 10.733], [0.776, 1.374, 14.232], [8.778, 4.847, 6.266], [6.497, 10.118, 11.361], [7.301, 9.563, 6.805], [8.658, 9.953, 6.026], [3.228, 2.603, 13.947], [0.988, 4.831, 10.152], [10.303, 7.266, 7.191], [7.517, 2.017, 11.266], [10.142, 0.188, 8.121], [4.367, 7.405, 7.496], [8.25, 3.154, 10.396], [7.586, 9.566, 8.408], [0.325, 8.695, 6.537], [10.347, 1.604, 8.889], [0.586, 2.57, 6.262], [9.302, 4.03, 11.293], [6.732, 8.081, 6.402], [8.579, 8.731, 10.822], [4.112, 7.806, 10.187], [8.338, 9.388, 22.796], [4.839, 6.666, 22.995], [1.339, 8.14, 24.381], [3.023, 8.133, 20.339], [3.08, 1.744, 24.804], [-0.415, 0.303, 23.274], [4.832, 4.136, 22.798], [-0.415, 5.552, 23.282], [3.087, 5.098, 21.067], [4.841, 8.139, 24.385], [1.217, 5.213, 19.175], [1.945, 7.168, 17.5], [6.586, 0.302, 23.282], [9.136, 3.919, 18.507], [6.584, 1.741, 24.81], [6.681, 8.425, 20.293], [-0.411, 9.435, 24.748], [1.336, 6.665, 22.993], [7.17, 4.003, 16.576], [8.385, 4.786, 20.318], [1.335, 1.416, 22.989], [1.948, 4.152, 16.578], [8.333, 2.888, 24.386], [8.275, 1.76, 20.848], [3.175, 0.171, 21.08], [6.602, 0.338, 21.206], [3.303, 1.265, 19.058], [4.783, 10.186, 18.87], [1.333, 2.888, 24.382], [6.592, 9.435, 24.758], [-0.05, 8.291, 19.999], [8.824, 1.002, 15.616], [3.088, 6.996, 24.804], [1.764, 2.387, 19.724], [1.497, 10.074, 18.728], [5.009, 4.337, 20.514], [9.983, 10.288, 14.612], [0.083, 8.416, 17.896], [-0.415, 1.741, 24.806], [3.086, 5.552, 23.28], [8.338, 6.666, 22.994], [1.074, 3.98, 20.692], [0.973, 5.716, 16.26], [8.335, 1.419, 22.992], [1.42, 9.514, 20.653], [10.006, 0.114, 21.188], [3.091, 9.438, 24.756], [-0.41, 6.993, 24.809], [0.308, 9.509, 16.222], [8.56, 9.292, 20.185], [4.844, 9.386, 22.8], [4.836, 1.415, 22.996], [7.767, 5.946, 18.751], [8.34, 8.139, 24.382], [6.586, 5.551, 23.283], [10.052, 5.476, 21.206], [9.898, 6.649, 17.288], [3.086, 0.302, 23.279], [6.576, 4.184, 24.759], [1.342, 9.387, 22.795], [7.025, 3.171, 20.31], [4.833, 2.89, 24.384], [8.665, 8.886, 18.246], [4.61, 2.716, 19.405], [5.051, 9.487, 20.694], [8.327, 4.138, 22.801], [6.59, 6.992, 24.81], [1.333, 4.137, 22.799], [2.75, 6.419, 19.286], [10.078, 4.184, 24.755], [3.082, 4.187, 24.756], [9.755, 3.02, 20.761], [6.726, 1.338, 17.415], [3.246, 1.458, 17.146], [4.082, 0.009, 13.872], [8.561, 10.202, 13.083], [4.531, 5.609, 18.916], [6.48, 6.784, 14.33], [3.035, 9.393, 15.906], [8.398, 0.647, 19.268], [8.534, 5.115, 17.167], [0.405, 2.151, 17.294], [1.688, 6.53, 14.711], [0.34, 8.563, 13.577], [7.629, 6.584, 15.767], [4.368, 3.996, 16.224], [5.676, 2.035, 14.727], [6.562, 5.47, 21.155], [6.152, 7.67, 17.834], [9.874, 4.589, 15.831], [8.058, 3.103, 14.124]]}, "run_times": ["melt and quench of 2 cells with the learned potential PET-MAD, 64 runs (163 atoms): 2,093 to 5,482 s each on 4 vCPUs (AMD EPYC, Intel Xeon).", "r²SCAN relaxation, 128 runs (163 atoms): 359 to 2,235 s each on 16 vCPUs (AMD EPYC, Intel Xeon).", "HSE06 single point, 4 runs (163 atoms): 521 to 1,198 s each on 16 vCPUs (AMD EPYC, Intel Xeon)."]}